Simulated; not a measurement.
{"formula": "Na2HgNiF6", "space_group": "P2_1/c", "property": "magnetic ground state among collinear orders", "method": {"name": "r²SCAN+U (U = 2.4 eV on Ni)", "program": "dft", "known_error": "On oxides and halides with a U in our tests, it told rightly whether a magnet has a net moment or is an antiferromagnet in 158 of 184, missed measured ordered moments by 0.3 μB on average, and gave an order to 10 of 11 that really have none. Its competing phases and elements may have used any of our builds. Put on one zero, their energies agreed within 0.13 meV per atom in nine of ten, but about one magnetic run in fifty ended in another state."}, "notes": ["The moments are spins alone, and a site's is that within a sphere whose radius is about 0.4 of its atom's shortest bond.", "The values with spin–orbit coupling rest on a further run, with no atom moved and the spins started along c. All the others leave it out.", "In our tests on five chlorides and bromides, the gap in r²SCAN with a U was up to 1.5 eV too narrow. We have tested no fluoride, whose gap may be several eV too narrow."], "caution": "Some of these results are doubtful; see the notes after them.", "values": {"magnetic_order": "antiferromagnetic", "kind_of_order_is_decided_in_this_method": true, "net_moment_μB_per_formula_unit": 0.0, "site_moments_μB": {"Ni": [1.74, -1.74]}, "with_spin_orbit": {"sizes_of_spin_moments_μB": {"Ni": 1.74}}, "without_it_on_the_same_k_points": {"sizes_of_spin_moments_μB": {"Ni": 1.74}}, "list_of_orders": [{"order": "the ground state's order (spins opposed in all of the Ni–Ni pairs at 5.51 Å, half at 5.65 Å and all at 5.85 Å)", "energy_meV_per_magnetic_atom": -1.8}, {"order": "spins opposed in none of the Ni–Ni pairs at 5.51 Å, all at 5.65 Å and none at 5.85 Å", "energy_meV_per_magnetic_atom": -1.3}, {"order": "spins opposed in none of the Ni–Ni pairs at 5.51 Å, half at 5.65 Å and all at 5.85 Å", "energy_meV_per_magnetic_atom": -1.1}, {"order": "spins opposed in all of the Ni–Ni pairs at 5.51 Å, all at 5.65 Å and none at 5.85 Å", "energy_meV_per_magnetic_atom": -1.0}, {"order": "parallel spins", "energy_meV_per_magnetic_atom": 0}]}, "structure": {"cell": {"a": 5.507, "b": 5.851, "c": 9.783, "beta": 124.99}, "sites": [["Na", "4e", 0.2493, 0.0568, 0.7357], ["Hg", "2a", 0, 0, 0], ["Ni", "2d", 0.5, 0, 0.5], ["F", "4e", 0.1434, 0.0797, 0.2717], ["F", "4e", 0.2428, 0.6711, 0.0473], ["F", "4e", 0.4211, 0.217, 0.0876]], "relaxed_in": "r²SCAN+U (U = 2.4 eV on Ni)", "starting_structure": "a calculated one from the Alexandria database"}, "ground_state": {"method": "r²SCAN+U", "program": "dft", "energy_above_hull_meV_per_atom": 24}, "notes_on_the_results": {"notes": ["By their coarse meshes of k-points, the list's energies can be several meV off.", "Spins are opposed in all of the Ni–Ni pairs at 5.51 Å and in half at 5.65 Å. The spins form alternating (1 1 −1) layers, 4.0 Å apart.", "This is the lowest state found from nine collinear starts. The list's distances and energies, per Ni, are from rougher runs with fewer k-points, on the structure relaxed from parallel spins. With the full k-points, and relaxed only where that promised a gain, this state lies 1.8 meV per Ni below parallel spins. Relaxing this order promised next to no gain, so its structure is the one to which the parallel start relaxed. The list leaves out further states, from −0.9 up."]}}